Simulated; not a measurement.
{"formula": "BaTe3", "space_group": "Pmma", "property": "plasma frequency and Fermi velocity", "method": {"name": "r²SCAN+rVV10", "program": "The DFT code and BoltzTraP2 26.3.1", "known_error": "In our tests on 28 metals, its plasma frequencies missed the measured ones by 13% in the median and were mostly too high, most of all in the magnets Fe and FeSn, at 1.7 and 2.6 times the measured."}, "notes": ["BoltzTraP2 interpolated the bands from 15732 irreducible k-points. The sums over the Fermi surface are at 300 K, without spin–orbit coupling. The plasma frequency is Drude's, unscreened. All electrons are taken to have one mean free path λ, which isn't calculated. Correlations that make electrons heavier are left out."], "caution": "Some of these results are doubtful; see the notes after them.", "structure": {"cell": {"a": 11.321, "b": 5.744, "c": 4.508}, "sites": [["Ba", "2a", 0, 0, 0], ["Te", "2d", 0, 0.5, 0.5], ["Te", "2e", 0.25, 0, 0.4771], ["Te", "2f", 0.25, 0.5, 0.2787]], "relaxed_in": "r²SCAN+rVV10", "starting_structure": "a guess, made by putting other elements into another crystal's structure, and relaxing or resizing it with learned potentials"}, "values": {"plasma_frequency_eV": 1.82, "rms_fermi_velocity_1e5_m_per_s": 5.83, "resistivity_times_mean_free_path_1e-16_ohm_m2": 99.3, "lowest_plasma_frequency_eV": 0.28, "highest_plasma_frequency_eV": 3.04, "resistivity_times_mean_free_path_along_best_axis_1e-16_ohm_m2": 37.8, "resistivity_times_mean_free_path_along_worst_axis_1e-16_ohm_m2": null}, "ground_state": {"method": "r²SCAN+rVV10", "program": "dft", "energy_above_hull_meV_per_atom": 69, "magnetic_order": "none"}, "notes_on_the_results": {"notes": ["The plasma frequency is 3.04 eV along b, 0.78 along a and 0.28 along c, with a root mean square of 1.82. On their own k-mesh, these sums have 0.14 states per eV and atom at the Fermi level.", "The resistivity times λ is 37.8 × 10⁻¹⁶ Ω m² along b, 304 along a and 2100 along c, with a harmonic mean of 99.3. A product of over 999 isn't given as a value, since it is only rough, and the k-mesh's noise can make it far too low.", "Its free electrons move almost only along one direction. Such a metal often opens a gap by a Peierls distortion, which needs a larger cell or less symmetry than the relaxation allows.", "The remaining notes are on the crystal's structure and ground state.", "The crystal lies 69 meV per atom above another structure of this formula, one from the Materials Project in space group P-42_1m.", "The ground state's bands, in r²SCAN+rVV10, touch or overlap only slightly, and that functional can close a real gap."]}, "run_times": {"this_property": ["r²SCAN+rVV10 single point with band energies, 23 runs (8 atoms, 168 k-points): from 8 s (bands at 138 k-points) to 70 s (bands at 1,924 k-points) on 16 vCPUs, summing to 13 min.", "BoltzTraP2, band interpolation and Boltzmann transport, 5 runs (8 atoms, 5 bands): from 2 s (56 irreducible k-points) to 25 s (2,160 irreducible k-points) on 4 vCPUs (Intel Xeon), summing to 42 s.", "BoltzTraP2, band interpolation and Boltzmann transport, 2 runs (8 atoms, 5 bands): 1.9 min (5,773 irreducible k-points) and 17 min (15,732 irreducible k-points) on 32 vCPUs.", "Together these used 14 vCPU-hours."]}}